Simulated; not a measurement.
{"formula": "Mg8Ir", "space_group": "I4/mmm", "property": "Mössbauer parameters", "of": {"nucleus": "193Ir"}, "method": {"name": "r²SCAN", "program": "dft", "known_error": "These runs use's own PAW data, which differ from the ground state's."}, "notes": ["Spin–orbit coupling is left out, which can move the gradients at and beside Ir. In our tests it moved some heavy elements' by next to nothing, and Bi's in Bi₂Se₃ by over half."], "structure": {"cell": {"a": 9.539, "c": 3.946}, "sites": [["Mg", "8h", 0.3494, 0.3494, 0], ["Mg", "8i", 0.3232, 0, 0], ["Ir", "2a", 0, 0, 0]], "relaxed_in": "r²SCAN", "starting_structure": "a calculated one from the Alexandria database"}, "values": {"sites": {"Ir": {"isomer_shift_mm_per_s": 0.18, "quadrupole_splitting_mm_per_s": 1.15, "Vzz_1e21_V_per_m2": 7.46, "asymmetry": 0, "Vzz_axis": "along c"}}}, "ground_state": {"method": "r²SCAN", "program": "dft", "energy_above_hull_meV_per_atom": 91, "magnetic_order": "none"}, "notes_on_the_results": {"notes": ["The parameters are for atoms at rest. Velocities are for the γ ray of 73 keV. The splitting has the sign of eQVzz, for the ground level's tabulated quadrupole moment Q of +751 mb (Stone, IAEA, INDC(NDS)-0833, 2021).", "By Löwdin's projections in the DFT code, Ir's d orbitals hold 8.79 electrons, and dxy + dx²−y² − (dxz + dyz)/2 − dz² is −0.02, with z along the axis of Vzz. These counts move charge from anions to cations, so they compare only between sites with like neighbours, and to about 0.03 electron. A positive imbalance makes Vzz more positive, but uneven p orbitals, which aren't counted, often outweigh it.", "The isomer shift is against Ir metal, from the density at the nucleus by a straight line that is fitted to the measured shifts of 7 sites. So few sites make the known error itself unsure, and five of them are complex ions, which we calculated in salts of our own choice."]}, "run_times": {"this_property": ["r²SCAN single point with electric field gradients (9 atoms, 2,187 k-points): 89 s on 4 vCPUs (Intel Xeon).", "r²SCAN single point with electric field gradients on a coarser k-mesh as a check (9 atoms, 1,029 k-points): 42 s on 4 vCPUs (Intel Xeon).", "r²SCAN single point (9 atoms, 648 k-points): 16 s on 4 vCPUs (AMD EPYC).", "Together these used 9.8 vCPU-minutes."]}}